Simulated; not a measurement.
{"formula": "ErBi2O4Br", "space_group": "P4/mmm", "property": "orbital make-up of the electronic states", "method": {"name": "r²SCAN, with Löwdin's projections of the states", "program": "our DFT code", "known_error": "In our tests on 61 crystals, our DFT code and VASP agreed within 0.05 eV on a centre and 1 point on a share nine times in ten, but another choice of orbitals often changes a share by 10 to 60% of itself, and typically moves a centre by 0.1 eV, or by 0.3 for an early metal's d and 0.7 for a metal's p."}, "notes": ["Our DFT code projects the states on free atoms' orbitals, made orthogonal by Löwdin's method, and our own script averages over energy, so counts and shares are approximate.", "A shell's centre is the mean energy of the middle 80% of its filled states, over all its element's atoms, and its marks are the means around their 10% and 90% points. Its count includes its share of the bonds, so a formally empty shell has one too.", "What a shell has below the lowest energy that is counted, as in the 2s bands of N, O and F, is left out, so its count can be short.", "Energies are from the valence-band top, and states are counted down to −12 eV, or −17 for Bi 6s. A shell may have gaps between its marks, so its centre is a mean and needn't be a level. Weight in a distant band can pull a mark far out, and the centre too.", "The shares of the highest filled and the lowest empty state are means over any states that are degenerate with them. Those within 0.3 eV can differ, since a flatter band nearby can outweigh that state.", "The rest of the states lies in shells that aren't named, such as most elements' outer s, or in no orbital, as between the atoms. Most metals' empty p shells aren't projected on, so their neighbours' counts and shares take in part of that weight.", "The d shell of Er is wide enough to take in part of the neighbours' states, so its weight in the filled states can be too high.", "These states are calculated without spin–orbit coupling, which would split Bi 6p and Br 4p.", "The remaining notes are on the crystal's structure and ground state.", "Er is calculated as trivalent, with its 4f electrons held in the core, so their moment and levels are left out. Its PAW file is pslibrary's, regenerated with an added f projector that was set by agreement with VASP.", "The gap in r²SCAN is typically 20 to 30% too narrow, by our tests.", "With spin–orbit coupling a gap in r²SCAN is usually too narrow, so it needn't be nearer the real one than the gap without.", "The ground state's values with spin–orbit coupling are our DFT code's without it, plus the changes that VASP finds in r²SCAN, since our DFT code can't add it with our PAW files that hold 4f electrons in the core."], "caution": "The crystal's structure or ground state is in some doubt; see the notes after the results.", "structure": {"cell": {"a": 3.858, "c": 9.241}, "sites": [["Er", "1a", 0, 0, 0], ["Bi", "2h", 0.5, 0.5, 0.2666], ["O", "4i", 0, 0.5, 0.1464], ["Br", "1b", 0, 0, 0.5]], "relaxed_in": "r²SCAN", "starting_structure": "a measured one from the Crystallography Open Database"}, "values": {"filled_shells": {"Er 5d": {"electrons_per_atom": 1.1, "centre_eV": -3.13, "lower_mark_eV": -5.1, "upper_mark_eV": -1.3}, "Bi 6s": {"electrons_per_atom": 1.7, "centre_eV": -8.33, "lower_mark_eV": -10.1, "upper_mark_eV": -1.3}, "Bi 6p": {"electrons_per_atom": 1.4, "centre_eV": -3.53, "lower_mark_eV": -4.8, "upper_mark_eV": -1.4}, "O 2p": {"electrons_per_atom": 5.0, "centre_eV": -2.5, "lower_mark_eV": -5.0, "upper_mark_eV": -0.9}, "Br 4p": {"electrons_per_atom": 5.5, "centre_eV": -1.78, "lower_mark_eV": -3.6, "upper_mark_eV": -0.9}}, "shares_within_0.3_eV_of_the_valence_band_top_percent": {"O 2p": 54, "Br 4p": 24, "Bi 6s": 13, "Bi 6p": 7, "Er 5d": 1, "the rest": 1}, "shares_within_0.3_eV_of_the_conduction_band_bottom_percent": {"Bi 6p": 74, "Bi 6s": 4, "Er 5d": 3, "O 2p": 3, "Br 4p": 2, "the rest": 16}, "shares_of_the_highest_filled_state_percent": {"O 2p": 51, "Br 4p": 24, "Bi 6s": 15, "Bi 6p": 8, "Er 5d": 1, "the rest": 1}, "shares_of_the_lowest_empty_state_percent": {"Bi 6p": 77, "Bi 6s": 3, "Er 5d": 3, "the rest": 17}}, "ground_state": {"method": "r²SCAN", "program": "our DFT code", "energy_above_hull_meV_per_atom": 0, "magnetic_order_without_4f_moments": "none"}, "notes_on_the_results": {"notes": ["The remaining notes are on the crystal's structure and ground state.", "The ground state's band edges weren't searched for again with spin–orbit coupling, so its gap with that may be too wide."]}, "run_times": {"this_property": ["Our DFT code, r²SCAN single point with density of states (8 atoms, 147 k-points, 1,176-point k-mesh for the density of states): 7 s on 16 vCPUs (AMD EPYC)."]}}